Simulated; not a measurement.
{"formula": "Ca2FePt2", "space_group": "Immm", "property": "orbital make-up of the electronic states", "method": {"name": "r²SCAN, with Löwdin's projections of the states", "program": "our DFT code", "known_error": "In our tests on 61 crystals, our DFT code and VASP agreed within 0.05 eV on a centre and 1 point on a share nine times in ten, but another choice of orbitals often changes a share by 10 to 60% of itself, and typically moves a centre by 0.1 eV, or by 0.3 for an early metal's d and 0.7 for a metal's p."}, "notes": ["Our DFT code projects the states on free atoms' orbitals, made orthogonal by Löwdin's method, and our own script averages over energy, so counts and shares are approximate.", "A shell's centre is the mean energy of the middle 80% of its filled states, over all its element's atoms, and its marks are the means around their 10% and 90% points. Its count includes its share of the bonds, so a formally empty shell has one too.", "Energies are from the Fermi level, and states are counted down to −12 eV. A shell may have gaps between its marks, so its centre is a mean and needn't be a level. Weight in a distant band can pull a mark far out, and the centre too.", "Densities of states are of both spins, and are converged to about 5%, except beside narrow peaks and in dips. Those at the Fermi level are averaged over about 0.1 eV, so beside a steep edge they take in its tail.", "The rest of the states lies in shells that aren't named, such as most elements' outer s, or in no orbital, as between the atoms. Most metals' empty p shells aren't projected on, so their neighbours' counts and shares take in part of that weight.", "The empty d shell of Ca is projected on for the shares, and not for the counts.", "The d shell of Ca is wide enough to take in part of the neighbours' states, so its weight at the Fermi level can be too high.", "These states are calculated without spin–orbit coupling, which would split Pt 5d.", "The remaining notes are on the crystal's structure and ground state.", "r²SCAN puts the magnetic metals Cr, Fe and Co too low in energy beside many of their compounds, so one that has been made can seem unstable, most of all where that element is among its competing phases.", "r²SCAN can give a metal moments that are too large, or that the real one lacks, and can choose the wrong order."], "structure": {"cell": {"a": 4.182, "b": 5.616, "c": 8.867}, "sites": [["Ca", "4i", 0, 0, 0.2982], ["Fe", "2b", 0, 0.5, 0.5], ["Pt", "4g", 0, 0.2613, 0]], "relaxed_in": "r²SCAN", "starting_structure": "a calculated one from the Alexandria database"}, "values": {"filled_shells": {"Fe 3d": {"electrons_per_atom": 6.6, "centre_eV": -3.09, "lower_mark_eV": -4.8, "upper_mark_eV": -0.7}, "Pt 5d": {"electrons_per_atom": 9.3, "centre_eV": -3.41, "lower_mark_eV": -4.7, "upper_mark_eV": -1.9}}, "states_at_the_fermi_level_per_eV_per_atom": 0.46, "mean_states_per_eV_per_atom_in_ranges_from_the_fermi_level": {"−1.5 to 0 eV": 0.52, "−0.3 to 0 eV": 0.48, "0 to 0.3 eV": 0.5, "0 to 1.5 eV": 0.69}, "shares_at_the_fermi_level_percent": {"Fe 3d": 29, "Ca 3d": 21, "Pt 5d": 14, "the rest": 36}, "states_at_the_fermi_level_per_eV_per_atom_of_its_element": {"Ca 3d": 0.24, "Fe 3d": 0.65, "Pt 5d": 0.16}}, "ground_state": {"method": "r²SCAN", "program": "our DFT code", "energy_above_hull_meV_per_atom": 49, "magnetic_order": "antiferromagnetic"}, "notes_on_the_results": {"notes": ["Within 1.5 eV of the Fermi level the density of states, per eV and atom and averaged over about 0.1 eV, is highest (1.22) at +1.40 eV. Within 1.5 eV of the Fermi level it is lowest (0.45) at −0.40 eV."]}, "run_times": {"this_property": ["Our DFT code, r²SCAN single point with density of states, 2 runs (10 atoms, 252 k-points, 1,536-point k-mesh for the density of states, spin-polarised): 49 s to 2.2 min each on 16 vCPUs.", "Of these, the runs added for the analysis of the shells (methods run: r²SCAN) used 13 vCPU-minutes.", "Of these, the runs added for the analysis of the Fermi level (methods run: r²SCAN) used 35 vCPU-minutes.", "A calculation may also rest on runs that weren't added for it."]}}